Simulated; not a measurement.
{"formula": "EuCuGa3", "space_group": "I4mm", "property": "altermagnetism and spin splitting", "method": {"name": "r²SCAN", "program": "dft", "known_error": "Its classing of a given order agreed with a second analysis for all 137 antiferromagnets in our tests, so it is as sure as the calculated order and structure."}, "notes": ["In the calculated order, spins are opposed in all of the Eu–Eu pairs at 4.22 Å and in none at 5.97 Å. The real crystal's pattern can be another.", "The remaining notes are on the crystal's structure and ground state.", "r²SCAN puts Eu's filled 4f levels too high, which narrows the gap of a compound of divalent Eu or closes it, and its volume can be 5% too small.", "r²SCAN can choose the wrong magnetic order in a metal."], "structure": {"cell": {"a": 4.218, "c": 10.531}, "sites": [["Eu", "2a", 0, 0, 0], ["Cu", "2a", 0, 0, 0.3734], ["Ga", "2a", 0, 0, 0.6017], ["Ga", "4b", 0, 0.5, 0.2536]], "relaxed_in": "r²SCAN", "starting_structure": "a measured one from the Crystallography Open Database"}, "values": {"is_altermagnet": false, "largest_spin_moment_within_a_sphere_μB": 6.76}, "ground_state": {"method": "r²SCAN", "program": "dft", "energy_above_hull_meV_per_atom": 0, "magnetic_order": "antiferromagnetic"}, "notes_on_the_results": {"notes": ["It isn't an altermagnet, since a translation takes one spin's atoms to the other's, which makes the two spins' bands the same at every k-point. None of the orders that were searched is one."]}}